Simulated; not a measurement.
{"formula": "K2AgP", "space_group": "Cmcm", "property": "Bader charges", "method": {"name": "r²SCAN+rVV10, with Bader's analysis of the density", "program": "our DFT code", "known_error": "In our tests on over 100 crystals, our DFT code's and VASP's mean charges of an element differed by 0.01 e in the median, and by about 0.3 e at most, in perchlorates, where our DFT code's match a calculation with all the electrons."}, "notes": ["A Bader charge is not an oxidation state: in a salt it's usually smaller, and in an alloy it also counts how the atoms share the space.", "Our own script averages the atoms' charges, and gives any maximum of the density on a bond between two like atoms of a non-metal or metalloid to those atoms.", "The remaining notes are on the crystal's structure and ground state.", "The gap in r²SCAN+rVV10 is typically 20 to 30% too narrow, by our tests."], "values": {"mean_charges_e": {"K": 0.75, "Ag": -0.22, "P": -1.27}, "mean_basin_volumes_Å3": {"K": 22.2, "Ag": 28.8, "P": 36.6}}, "structure": {"cell": {"a": 9.729, "b": 7.679, "c": 5.873}, "sites": [["K", "8g", 0.1704, 0.3605, 0.25], ["Ag", "4a", 0, 0, 0], ["P", "4c", 0, 0.7458, 0.25]], "relaxed_in": "r²SCAN+rVV10", "starting_structure": "a measured one from the Crystallography Open Database"}, "ground_state": {"method": "r²SCAN+rVV10", "program": "our DFT code", "energy_above_hull_meV_per_atom": 0, "magnetic_order": "none"}, "run_times": {"this_property": ["Our DFT code, r²SCAN+rVV10 single point with Bader charges (8 atoms, 180 k-points): 18 s on 4 vCPUs (AMD EPYC)."]}}